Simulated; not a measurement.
{"formula": "Ca2Pt3Ge", "space_group": "R-3m", "property": "orbital make-up of the electronic states", "method": {"name": "r²SCAN, with Löwdin's projections of the states", "program": "our DFT code", "known_error": "In our tests on 61 crystals, our DFT code and VASP agreed within 0.05 eV on a centre and 1 point on a share nine times in ten, but another choice of orbitals often changes a share by 10 to 60% of itself, and typically moves a centre by 0.1 eV, or by 0.3 for an early metal's d and 0.7 for a metal's p."}, "notes": ["Our DFT code projects the states on free atoms' orbitals, made orthogonal by Löwdin's method, and our own script averages over energy, so counts and shares are approximate.", "A shell's centre is the mean energy of the middle 80% of its filled states, over all its element's atoms, and its marks are the means around their 10% and 90% points. Its count includes its share of the bonds, so a formally empty shell has one too.", "Energies are from the Fermi level, and states are counted down to −12 eV, or −17 for Ge 4s and Ge 4p. A shell may have gaps between its marks, so its centre is a mean and needn't be a level. Weight in a distant band can pull a mark far out, and the centre too.", "Densities of states are of both spins, and are converged to about 5%, except beside narrow peaks and in dips. Those at the Fermi level are averaged over about 0.1 eV, so beside a steep edge they take in its tail.", "The rest of the states lies in shells that aren't named, such as most elements' outer s, or in no orbital, as between the atoms. Most metals' empty p shells aren't projected on, so their neighbours' counts and shares take in part of that weight.", "The empty d shell of Ca is projected on for the shares, and not for the counts.", "The d shell of Ca is wide enough to take in part of the neighbours' states, so its weight at the Fermi level can be too high.", "These states are calculated without spin–orbit coupling, which would split Pt 5d."], "values": {"filled_shells": {"Pt 5d": {"electrons_per_atom": 9.2, "centre_eV": -3.58, "lower_mark_eV": -5.4, "upper_mark_eV": -1.8}, "Ge 4s": {"electrons_per_atom": 1.5, "centre_eV": -9.44, "lower_mark_eV": -10.9, "upper_mark_eV": -2.8}, "Ge 4p": {"electrons_per_atom": 3.2, "centre_eV": -4.07, "lower_mark_eV": -6.7, "upper_mark_eV": -0.7}}, "states_at_the_fermi_level_per_eV_per_atom": 0.45, "mean_states_per_eV_per_atom_in_ranges_from_the_fermi_level": {"−1.5 to 0 eV": 0.37, "−0.3 to 0 eV": 0.38, "0 to 0.3 eV": 0.5, "0 to 1.5 eV": 0.4}, "shares_at_the_fermi_level_percent": {"Pt 5d": 29, "Ca 3d": 23, "Ge 4p": 15, "Ge 4s": 3, "the rest": 29}, "states_at_the_fermi_level_per_eV_per_atom_of_its_element": {"Ca 3d": 0.31, "Pt 5d": 0.26, "Ge 4s": 0.091, "Ge 4p": 0.4}}, "structure": {"cell": {"a": 5.578, "c": 12.335}, "sites": [["Ca", "6c", 0, 0, 0.3746], ["Pt", "9d", 0.5, 0, 0.5], ["Ge", "3a", 0, 0, 0]], "relaxed_in": "r²SCAN", "starting_structure": "a calculated one from the Alexandria database"}, "ground_state": {"method": "r²SCAN", "program": "our DFT code", "energy_above_hull_meV_per_atom": 5, "magnetic_order": "none"}, "notes_on_the_results": {"notes": ["Within 1.5 eV of the Fermi level the density of states, per eV and atom and averaged over about 0.1 eV, is highest (0.51) at +0.15 eV. Within 1.5 eV of the Fermi level it is lowest (0.26) at −1.05 eV."]}, "run_times": {"this_property": ["Our DFT code, r²SCAN single point with density of states, 2 runs (6 atoms, 8×8×8 k-mesh, 15×15×15 k-mesh for the density of states): 13 to 16 s each on 16 vCPUs (AMD EPYC).", "Of these, the runs added for the analysis of the shells (methods run: r²SCAN) used 4.3 vCPU-minutes.", "Of these, the runs added for the analysis of the Fermi level (methods run: r²SCAN) used 3.5 vCPU-minutes.", "A calculation may also rest on runs that weren't added for it."]}}